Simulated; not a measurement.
{"formula": "Y2Zr5Ir3", "space_group": "Cmc2_1", "property": "relaxed structure and formation energy", "method": {"name": "r²SCAN", "program": "dft", "known_error": "On alloys and other crystals with few anions or none in our tests, it missed measured formation enthalpies by 0.05 eV per atom and volumes by 1.5% on average. Its competing phases and elements may have used any of our builds. Put on one zero, their energies agreed within 0.13 meV per atom in nine of ten, but about one magnetic run in fifty ended in another state."}, "notes": ["A learned potential took the relaxation's first steps, and DFT finished it. No distortion of lower symmetry was looked for, except any that an order of spins or orbitals brings, so the crystal may be unstable against one.", "The values with spin–orbit coupling rest on a further run, with no atom moved. All the others leave it out.", "The hull is built from a list of measured and predicted phases of these elements, in the same method. Most of those were relaxed by a learned potential and then loosely by DFT, which in a few left the potential's cell as it was.", "In our tests the cohesive energies of 22 transition metals missed by 0.4 eV per atom on average, and a compound carries its elements' errors in proportion.", "The states at the Fermi level are averaged over about 0.1 eV.", "A label such as Y1 counts that element's sites, in the structure's order.", "The formation energy is relative to hcp Y (ferromagnetic in r²SCAN, unlike the real metal; the moments lower that metal by about 40 meV per Y atom), ω-Zr (lower in r²SCAN than its usual form) and fcc Ir.", "Our list of phases has no other structure of this formula, so none was compared."], "values": {"formation_energy_eV_per_atom": -0.689, "energy_above_hull_meV_per_atom": 38, "cohesive_energy_eV_per_atom": 6.5, "band_gap_eV": 0.0, "states_at_fermi_level_per_eV_per_atom": 0.96, "unenhanced_sommerfeld_coefficient_mJ_per_K2_per_mol_of_atoms": 2.26, "density_g_per_cm3": 9.18, "volume_Å3_per_atom": 21.9, "magnetic_order": "none", "formation_energy_with_spin_orbit_eV_per_atom": -0.692, "band_gap_with_spin_orbit_eV": 0.0, "states_at_fermi_level_with_spin_orbit_per_eV_per_atom": 0.91, "dimensions_of_bonding": 3, "is_polar": true, "nearest_neighbours_Å": {"Zr–Ir": 2.65, "Y–Ir": 2.82, "Y–Zr": 3.15}, "neighbours": {"Y1": "5 Ir (1 at 2.82, 2 at 3.07 and 2 at 3.39 Å) and 8 Zr at 3.26 to 3.67 Å", "Y2": "11 Zr at 3.15 to 3.81 Å and 7 Ir at 3.47 to 3.84 Å", "Zr1": "3 Ir (2 at 2.72 and 1 at 2.73 Å), 4 Y (2 at 3.22, 1 at 3.26 and 1 at 3.42 Å) and 5 Zr (1 at 3.26, 2 at 3.30 and 2 at 3.46 Å)", "Zr2": "4 Ir (1 at 2.75, 1 at 2.78 and 2 at 2.79 Å), 5 Zr (1 at 2.96, 2 at 3.36 and 2 at 3.49 Å) and 3 Y (2 at 3.15 and 1 at 3.71 Å)", "Zr3": "3 Ir (1 at 2.65 and 2 at 2.78 Å), 6 Zr at 2.96 to 3.48 Å and 3 Y (2 at 3.22 and 1 at 3.56 Å)", "Zr4": "4 Ir (1 at 2.76, 1 at 2.85 and 2 at 2.98 Å), 7 Zr at 3.20 to 3.49 Å and 4 Y (1 at 3.62, 2 at 3.67 and 1 at 3.81 Å)", "Zr5": "4 Ir (1 at 2.67, 2 at 2.75 and 1 at 2.91 Å), 3 Zr (1 at 3.20 and 2 at 3.30 Å) and 5 Y (2 at 3.27, 2 at 3.42 and 1 at 3.47 Å)", "Ir1": "6 Zr (1 at 2.73, 3 at 2.75 and 2 at 2.98 Å) and 3 Y (1 at 2.82 and 2 at 3.47 Å)", "Ir2": "7 Zr at 2.65 to 2.79 Å and 2 Y at 3.56 Å", "Ir3": "5 Zr at 2.67 to 2.91 Å and 4 Y (2 at 3.07 and 2 at 3.39 Å)"}, "shortest_distances_of_other_pairs_Å": {"Y–Y": 3.71}, "lowest_mixture_of_other_formulas": [{"formula": "YZrIr", "space_group": "Pnma", "share_of_atoms": 0.6, "formation_energy_eV_per_atom": -0.828, "structure_is_by_analogy": true}, {"formula": "Zr2Ir", "space_group": "Pnma", "share_of_atoms": 0.3, "formation_energy_eV_per_atom": -0.765, "structure_is_from": "Alexandria"}, {"formula": "Zr", "share_of_atoms": 0.1}], "energy_above_that_mixture_meV_per_atom": 38}, "structure": {"cell": {"a": 4.566, "b": 27.439, "c": 6.993}, "sites": [["Y", "4a", 0, 0.0225, 0], ["Y", "4a", 0, 0.3272, 0.0049], ["Zr", "4a", 0, 0.0973, 0.6374], ["Zr", "4a", 0, 0.2036, 0.2185], ["Zr", "4a", 0, 0.209, 0.7964], ["Zr", "4a", 0, 0.3728, 0.4902], ["Zr", "4a", 0, 0.4469, 0.844], ["Ir", "4a", 0, 0.1036, 0.2475], ["Ir", "4a", 0, 0.2724, 0.5104], ["Ir", "4a", 0, 0.4515, 0.225]], "relaxed_in": "r²SCAN", "before_relaxation": {"source": "a calculated one from the Alexandria database", "space_group": "Cmc2_1", "cell": {"a": 4.573, "b": 27.463, "c": 7.026}, "sites": [["Y", "4a", 0, 0.0222, 0], ["Y", "4a", 0, 0.3271, 0.0024], ["Zr", "4a", 0, 0.0977, 0.6379], ["Zr", "4a", 0, 0.2043, 0.2166], ["Zr", "4a", 0, 0.2075, 0.794], ["Zr", "4a", 0, 0.3727, 0.4842], ["Zr", "4a", 0, 0.4463, 0.8423], ["Ir", "4a", 0, 0.104, 0.2476], ["Ir", "4a", 0, 0.2719, 0.5089], ["Ir", "4a", 0, 0.4525, 0.225]]}}, "notes_on_the_results": {"notes": ["The relaxed crystal is itself among the listed phases, one from Alexandria.", "No lower state came from starting with parallel or opposed spins."]}, "run_times": {"relaxation_and_ground_state": ["The learned potential PET-MAD, first guess at the structure, which DFT may not use (20 atoms): 17 s on 4 vCPUs (Intel Xeon).", "r²SCAN single point, 9 runs (20 atoms): from 39 s (80 k-points, light settings) to 2.3 min (80 k-points, spin-polarised, light settings) on 4 vCPUs (Intel Xeon), summing to 13 min.", "r²SCAN single point, 5 runs (20 atoms): from 20 s (80 k-points, spin-polarised, light settings) to 29 s (288 k-points) on 16 vCPUs, summing to 2.0 min.", "r²SCAN relaxation (20 atoms, 120 k-points, 7 steps): 2.1 min on 4 vCPUs (AMD EPYC 9R45).", "r²SCAN single point with band energies (20 atoms, 120 k-points, bands at 123 k-points): 2.4 min on 4 vCPUs (Intel Xeon 6975P-C).", "r²SCAN single point with density of states (20 atoms, 100 k-points, 800-point k-mesh for the density of states): 1.8 min on 4 vCPUs (Intel Xeon 6975P-C).", "r²SCAN+SOC single point with density of states (20 atoms, 100 k-points, 800-point k-mesh for the density of states): 9 s on one H100 GPU.", "Together these used 1.8 vCPU-hours and 9 s of an H100."]}}